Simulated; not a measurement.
{"material": "amorphous Si₈₇Al₁₃ oxynitride with 22% N", "nominal_atomic_percent": {"Al": 4.74, "N": 13.98, "O": 49.57, "Si": 31.71}, "how_its_cells_were_made": "The learned potential PET-MAD-S 1.6 cooled 6 melts of about 100 atoms (starting temperature 3700 to 4500 K) at 81 to 99 K/ps, with its pressure corrected to DFT's, to 45% of their starting temperature, and then to 300 K in a few ps. VASP, in r²SCAN+rVV10 without spin, then relaxed each glass's atoms and volume at 0 K. Springs kept the hot anions from pairing. So fast a quench leaves more disorder than a real glass has, and the composition may really crystallise or unmix.", "cell": "Number 1 of 6. One cell's values scatter about the glass's.", "atoms_in_the_cell": {"Al": 4, "N": 14, "O": 49, "Si": 32}, "structure": {"method": "A learned potential's quench, last relaxed in r²SCAN+rVV10 by our DFT code.", "cubic_cell_side_angstrom": 10.784, "positions_angstrom": {"Al": [[6.51, 6.67, 2.32], [9.89, 5.89, 6.55], [6.95, 0.72, 9.59], [9.13, 2.54, 0.43]], "N": [[6.15, 10.33, 8.38], [8.43, 9.75, 1.86], [0.75, 0.67, 9.18], [10.57, 8.44, 0.69], [8.21, 1.71, 1.75], [7.75, 8.16, 8.87], [5.58, 8.73, 5.7], [5.97, 6.51, 7.21], [6.33, 8.48, 2.66], [3.26, 6.65, 6.14], [6.47, 2.28, 10.39], [8.35, 4.15, 0.08], [4.82, 0.67, 6.1], [6.82, 5.11, 3.35]], "O": [[5.1, 6.33, 1.4], [9.22, 5.73, 4.71], [4.18, 8.82, 7.62], [4.0, 8.74, 3.58], [1.54, 9.06, 2.6], [10.33, 1.81, 5.79], [5.86, 2.58, 4.32], [9.35, 0.57, 3.88], [10.44, 8.33, 8.75], [2.28, 1.93, 0.66], [5.34, 7.89, 10.03], [5.67, 3.12, 1.87], [9.94, 6.17, 10.3], [1.49, 2.58, 7.43], [7.61, 1.29, 5.72], [2.75, 0.08, 4.12], [6.3, 5.4, 10.15], [9.69, 7.77, 3.2], [10.7, 0.21, 1.67], [8.16, 6.93, 1.25], [6.14, 10.66, 4.04], [7.1, 4.44, 5.88], [3.14, 1.02, 9.13], [1.84, 4.46, 0.06], [3.12, 2.34, 4.81], [9.28, 10.47, 7.87], [9.75, 2.36, 8.17], [8.8, 1.03, 10.01], [3.84, 5.79, 9.87], [4.52, 4.3, 6.83], [2.2, 4.48, 5.41], [1.84, 8.65, 5.12], [0.99, 6.39, 4.07], [4.14, 4.44, 3.62], [9.99, 5.4, 2.14], [2.04, 10.11, 0.32], [5.89, 0.44, 1.68], [1.84, 3.59, 2.71], [8.64, 8.09, 6.63], [1.55, 6.92, 9.85], [2.24, 4.98, 8.12], [10.72, 2.92, 0.89], [10.49, 4.32, 6.55], [6.69, 3.83, 8.29], [6.78, 9.9, 10.71], [8.55, 5.82, 7.64], [8.72, 3.2, 4.26], [2.29, 0.33, 6.65], [0.5, 6.9, 6.54]], "Si": [[9.18, 0.43, 2.28], [9.19, 8.26, 1.73], [9.11, 8.87, 8.02], [10.27, 6.29, 3.49], [5.12, 6.38, 10.6], [1.95, 1.13, 8.0], [6.12, 1.16, 5.05], [6.92, 3.91, 9.92], [4.66, 7.56, 6.61], [2.76, 3.72, 4.07], [6.74, 9.81, 1.65], [7.58, 7.08, 7.54], [9.9, 0.88, 8.81], [6.56, 1.9, 1.3], [2.52, 9.31, 3.83], [5.61, 3.85, 3.3], [6.08, 4.75, 7.1], [9.09, 5.52, 0.72], [10.73, 2.85, 6.97], [1.47, 3.27, 1.12], [2.05, 0.76, 10.35], [1.66, 7.1, 5.48], [5.53, 9.13, 4.03], [5.21, 9.98, 6.98], [8.98, 1.73, 4.92], [3.06, 5.02, 6.7], [6.37, 8.96, 9.42], [0.07, 7.49, 10.07], [2.3, 5.49, 9.67], [3.23, 0.88, 5.43], [0.83, 9.68, 1.31], [7.94, 4.6, 4.53]]}}, "density": {"method": "The volume that VASP's r²SCAN+rVV10 gave after the learned potential's quench.", "known_error": "It was 4% from the measured density (root mean square) in 45 oxide glasses and dense films.", "g_per_cm3": 2.63}, "thermal_conductivity": {"method": "Calculated by the harmonic theory of Allen and Feldman, in r²SCAN+rVV10 without spin, by our plane-wave PAW DFT code. That relaxed the cell's atoms again at its volume, to 0.003 eV/Å, and found its force constants by perturbation theory, at 500 eV and Γ. They were interpolated to 4×4×4 wavevectors, with the long-ranged forces of the Born charges. A mode's diffusivity sums its couplings to the others by the heat flux, and we gave that sum's delta function a Gaussian's standard deviation of 1.6 meV, which is four spacings of the lower half of the modes. The modes have Bose–Einstein statistics, and the structure is frozen at every temperature. Anharmonicity, the long free paths of sound waves, any electrons' heat and a film's interfaces are left out.", "known_error": "It usually reads low, and it failed its check on films. For about 55 bulk oxide glasses at room temperature, it gave a median 0.8 of the measured value, and 0.65 to 1.1 for eight in ten. About a quarter of those were measured as diffusivities, which we multiplied by our own heat capacities. For 19 oxide and nitride films the median was 0.8 too, but that range was 0.5 to 1.6, and it predicted the changes between one laboratory's films no better than assuming none. In–Zn and In–Ga–Zn oxides read 0.45 to 0.75, and no oxide of Hf or Zr could be checked. Other temperatures are nearly unchecked, and the cold values can be much lower still, as Si₃N₄'s was at 100 K.", "at_300_k_w_per_m_k": 1.07, "along_x_y_and_z_at_300_k_w_per_m_k": [0.935, 1.16, 1.1], "by_temperature_w_per_m_k": {"100 K": 0.464, "150 K": 0.69, "200 K": 0.854, "250 K": 0.974, "300 K": 1.07, "400 K": 1.19, "500 K": 1.27, "600 K": 1.32}}, "dielectric_response": {"method": "Perturbation theory in r²SCAN+rVV10 by our DFT code, on a shifted 2×2×2 mesh, with the ions' part from the harmonic modes at Γ. One soft mode can dominate that part in a cell.", "known_error": "These weren't themselves checked against measurements. In 356 oxide cells both constants were a median 2% above those of a method in VASP, whose static constant erred by about 25% against measured oxides. That one was 1.6 to 1.8 times too high for five of nine films with much La or Zr, and only 0.4 to 0.6 of the four highest measured constants, those of Nb₂O₅, SrTa₂O₆, LaLuO₃ and a bismuth borate.", "electronic_dielectric_constant": 2.67, "static_dielectric_constant": 5.36, "mean_born_charges_e": {"Al": 2.71, "N": -2.05, "O": -1.73, "Si": 3.21}}, "run_times": ["r²SCAN+rVV10 relaxation, perturbation theory with a field and Allen–Feldman sums in our DFT code (99 atoms): 357 s on 16 vCPUs (AMD EPYC)."]}